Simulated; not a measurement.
{"formula": "CsNbB2O6", "space_group": "Pmn2_1", "property": "relaxed structure and ground state", "method": {"name": "AM05", "program": "VASP 6.6.1", "in_general": "The crystal is relaxed with density functional theory in VASP, a plane-wave PAW code, using AM05, a GGA functional, with spin. DFT starts from a learned potential's guess (PET-MAD or PET-OMat) where that lies near the starting structure, and from the starting structure too where the guess goes far. A few collinear magnetic orders are tried wherever a moment survives, and the relaxation keeps the starting symmetry unless such an order lowers it. All this is at 0 K, for perfectly ordered crystals, without zero-point energy, spin–orbit coupling, a Hubbard U or long-range dispersion forces. VASP gives the energies, forces and stresses, and our own optimiser moves the atoms and the cell, with the stress corrected for the finite cutoff."}, "structure": {"cell": {"a": 7.593, "b": 4.022, "c": 9.806}, "sites": [["Cs", "2a", 0, 0.0224, 0], ["Nb", "2a", 0, 0.4005, 0.3859], ["B", "4b", 0.1629, 0.5073, 0.6749], ["O", "2a", 0, 0.5242, 0.7418], ["O", "2a", 0, 0.9553, 0.3847], ["O", "4b", 0.1757, 0.455, 0.5386], ["O", "4b", 0.1903, 0.4518, 0.2524]], "relaxed_in": "AM05", "starting_structure": "a measured one from the Crystallography Open Database", "before_relaxation": {"space_group": "Pmn2_1", "cell": {"a": 7.527, "b": 3.988, "c": 9.717}, "sites": [["Cs", "2a", 0, 0.073, 0], ["Nb", "2a", 0, 0.3852, 0.3913], ["B", "4b", 0.1633, 0.509, 0.6784], ["O", "2a", 0, 0.535, 0.7453], ["O", "2a", 0, 0.94, 0.3904], ["O", "4b", 0.1782, 0.446, 0.5432], ["O", "4b", 0.1902, 0.437, 0.2677]]}}, "values": {"volume_Å3_per_atom": 14.97, "density_g_per_cm3": 3.81, "band_gap_eV": 3.4, "least_direct_gap_eV": 3.57, "magnetic_order": "none"}, "measured": ["Measured at an unlisted temperature: a = 7.527 Å, b = 3.988 Å and c = 9.717 Å (Akella and Keszler, Journal of Solid State Chemistry, 1995; COD 1510644). The relaxed volume is 2.7% larger. In the measured cell, the relaxed fractional coordinates put every atom within 0.21 Å of its measured place."], "notes_on_the_results": {"notes": ["Relaxed CsNbB₂O₆: space group Pmn2_1, 20 atoms in the primitive cell, 14.97 Å³ per atom, 3.81 g/cm³", "Neighbours: Cs has 10 O at 3.15 to 3.67 Å [3 more O at 3.78 to 3.88 Å]. Nb has 6 O at 1.79 to 2.23 Å [NbO₆ octahedron, uneven bonds, angles 83 to 97°]. B has 3 O (2 at 1.36 and 1 at 1.40 Å). O1 has 2 B at 1.40 Å (124° apart) and 2 Cs at 3.23 and 3.24 Å. O2 has 2 Nb at 1.79 and 2.23 Å (179° apart). O3 has 1 B at 1.36 Å, 1 Nb at 2.02 Å (B–O–Nb 135°) and 2 Cs at 3.15 and 3.26 Å. O4 has 1 B at 1.36 Å, 1 Nb at 1.96 Å (B–O–Nb 172°) and 2 Cs at 3.35 and 3.67 Å. The shortest Cs–B distance is 3.62 Å.", "DFT ends in this structure both from the starting structure and from a learned potential's guess.", "Elemental O couldn't be calculated in AM05, so there is no formation energy.", "Magnetism: no moments survive from a start with parallel spins.", "Band gap (AM05): 3.40 eV, indirect, from the zone-boundary point k = (0, 0.5, 0) to Γ. The least direct gap is 3.57 eV, at Γ. Here k is in the reciprocal axes of the conventional cell."]}, "run_times": {"this_calculation": ["VASP, AM05 single point, 3 runs (20 atoms): from 49 s (16 k-points, spin-polarised, light settings) to 4.8 min (72 k-points) on 32 vCPUs, summing to 6.9 min.", "The learned potential PET-OMat, finite-difference Hessian to precondition DFT's relaxation, 2 runs (20 atoms): 9 to 10 s each on 4 vCPUs (AMD EPYC).", "VASP, AM05 relaxation, 2 runs (20 atoms): 6.0 min (16 k-points, 8 steps) and 10 min (12 k-points, 6 steps) on 32 vCPUs (AMD EPYC).", "VASP, AM05 single point with band energies (20 atoms, 36 k-points, bands at 103 k-points): 4.6 min on 32 vCPUs (AMD EPYC).", "Together these used 15 vCPU-hours."]}}